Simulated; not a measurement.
{"formula": "Sc2SiS", "space_group": "Cmcm", "property": "vacancy", "of": {"defect": "Si vacancy", "charge": 0}, "method": {"name": "r²SCAN supercell, relaxed in a fixed cell", "program": "dft", "known_error": "In 25 pure metals the vacancy's energy was 0.3 eV from the measured one on average and up to 1.1 eV off; no alloy or metallic compound was checked, and of magnetic compounds only two oxides, whose O vacancies were 0.3 and 0.9 eV too high."}, "notes": ["It is in a supercell of 72 atoms that repeats every 11.1 Å.", "In the compound the chemical potential of Si is at most its element's, and wherever it is lower, the vacancy costs less by as much."], "structure": {"cell": {"a": 3.81, "b": 20.342, "c": 3.697}, "sites": [["Sc", "4c", 0, 0.0663, 0.25], ["Sc", "4c", 0, 0.3228, 0.25], ["Si", "4c", 0, 0.4586, 0.25], ["S", "4c", 0, 0.1918, 0.25]], "relaxed_in": "r²SCAN", "starting_structure": "a calculated one from the Alexandria database"}, "values": {"formation_energy_with_its_atom_put_in_its_element_eV": 2.31, "the_same_with_no_atom_moved_eV": 2.61, "element_as": "Si (space group Fd-3m)", "change_of_net_moment_muB": 0.0}, "ground_state": {"method": "r²SCAN", "program": "dft", "energy_above_hull_meV_per_atom": 0, "magnetic_order": "none"}, "notes_on_the_results": {"notes": ["Relaxing moves the nearest atoms: 2 Si by 0.02 Å outwards; 7 Sc by between 0.08 Å inwards and 0.28 Å outwards.", "A learned potential (PET-OMat) gave DFT its first guess, and found no other low minimum by pushing the atoms around this vacancy."]}, "run_times": {"this_property": ["The learned potential PET-OMat, relaxations of a supercell with a vacancy (71 atoms, 1 defect position): 29 s on 16 vCPUs (Intel Xeon).", "r²SCAN relaxation in a fixed cell, 2 runs (16 k-points): 33 s (72 atoms, 4 steps) and 37 s (71 atoms, 5 steps) on 16 vCPUs (AMD EPYC).", "r²SCAN single point, 4 runs (71 atoms): from 27 s (16 k-points) to 2.0 min (120 k-points) on 16 vCPUs (AMD EPYC), summing to 4.6 min.", "r²SCAN single point, 2 runs (8 atoms): 7 s (144 k-points) and 29 s (1,080 k-points) on 4 vCPUs (Intel Xeon 6975P-C).", "Together these used 1.7 vCPU-hours.", "Its runs, timed or not, include those on the perfect crystal, but not any shared ones behind its element's energy."]}}